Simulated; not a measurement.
{"formula": "C16H12N2O8", "space_group": "P-1", "property": "point defect", "of": {"defect": "C vacancy", "site": ["C", "2i", 0.3068, 0.1416, 0.0555]}, "method": {"name": "DD-RSH-CAM supercell at one k-point, with the atoms held where r²SCAN+rVV10 left them after a search in PBEsol, and corrected for its size", "program": "VASP 6.6.1, with our DFT code for the band gap and the permittivities, and pydefect 0.10.1 for the correction"}, "notes": ["Only the nearest neighbours are listed, so longer bonds may be left out.", "In our tests on nine oxides of Zn, Cd or main-group metals, DD-RSH-CAM's gap was always wider than the measured one, by 0.7 eV on average. So this gap may be too wide, and levels may lie nearer one edge or both than is given.", "The remaining notes are on the crystal's structure and ground state.", "In a crystal of molecules, the gap in r²SCAN+rVV10 was typically 35 to 45% narrower than by G₀W₀ in our tests."], "caution": "Some of these results are doubtful; see the notes after them.", "values": {"host_band_gap_eV": 4.75, "stable_charges": [0], "transition_levels": []}, "structure": {"cell": {"a": 8.009, "b": 9.905, "c": 10.643, "alpha": 109.5, "beta": 95.32, "gamma": 111.68}, "sites": [["C", "2i", 0.0116, 0.2828, 0.444], ["C", "2i", 0.0396, 0.1712, 0.6302], ["C", "2i", 0.0665, 0.7506, 0.7943], ["C", "2i", 0.0426, 0.8982, 0.2849], ["C", "2i", 0.0543, 0.7821, 0.4536], ["C", "2i", 0.1078, 0.7974, 0.6879], ["C", "2i", 0.0997, 0.3767, 0.2259], ["C", "2i", 0.139, 0.4185, 0.1068], ["C", "2i", 0.1739, 0.4163, 0.4631], ["C", "2i", 0.2208, 0.4602, 0.3558], ["C", "2i", 0.2228, 0.922, 0.2784], ["C", "2i", 0.2365, 0.8097, 0.4455], ["C", "2i", 0.3068, 0.1416, 0.0555], ["C", "2i", 0.3188, 0.875, 0.3579], ["C", "2i", 0.3169, 0.9986, 0.1908], ["C", "2i", 0.343, 0.5871, 0.0243], ["H", "2i", 0.0346, 0.0654, 0.7749], ["H", "2i", 0.1632, 0.8132, 0.8945], ["H", "2i", 0.2358, 0.8995, 0.7074], ["H", "2i", 0.198, 0.155, -0.0012], ["H", "2i", 0.2393, 0.6222, 0.9903], ["H", "2i", 0.3157, 0.7778, 0.5093], ["H", "2i", 0.3504, 0.5604, 0.3751], ["H", "2i", 0.3689, 0.0774, 0.9861], ["H", "2i", 0.343, 0.4882, 0.9393], ["H", "2i", 0.4144, 0.2565, 0.1268], ["H", "2i", 0.4579, 0.8895, 0.3511], ["H", "2i", 0.4789, 0.686, 0.0662], ["O", "2i", 0.0338, 0.3457, 0.993], ["O", "2i", 0.2169, 0.0548, 0.1336], ["O", "2i", 0.2496, 0.5005, 0.6999], ["O", "2i", 0.3112, 0.172, 0.7237], ["O", "2i", 0.2967, 0.2162, 0.5384], ["O", "2i", 0.3016, 0.5416, 0.1375], ["O", "2i", 0.4467, 0.6262, 0.6071], ["O", "2i", 0.4685, 0.0099, 0.1737], ["N", "2i", 0.2288, 0.1885, 0.6306], ["N", "2i", 0.2994, 0.5207, 0.5994]], "relaxed_in": "r²SCAN+rVV10", "starting_structure": "a measured one from the Crystallography Open Database"}, "ground_state": {"method": "r²SCAN+rVV10", "program": "our DFT code", "energy_above_hull_meV_per_atom": 406, "magnetic_order": "none"}, "notes_on_the_results": {"notes": ["Charges from +2 to −2 were calculated, in a supercell of 152 atoms whose images lie 10.2 Å apart. There, at one mean-value k-point, away from Γ, VASP relaxed 15 defect structures with PBEsol, and then, with r²SCAN+rVV10, the best at each charge that the defect held. A relaxation stops, often at its first step in the second functional, once it is predicted to gain under 4 meV more in the first or 8 meV in the second, and that gain is counted. One that runs out of steps may have up to 50 meV left. The size correction (after Kumagai and Oba) uses a static permittivity of 2.9 to 4.4 by axis. Of two sites it is on the one that is lowest at a charge of 0, by 1.04 eV in PBEsol. Its other charges were started only there, and on another site its levels may differ. Of the 16 sites that C has, only three were calculated.", "VASP then ran DD-RSH-CAM on one of the defect's structures and on the perfect cell, with the atoms held. Those are the states that were stable in r²SCAN or might become so, and the hybrid hasn't tested any other charge. The valence-band top is the perfect cell's highest level, moved by r²SCAN's step from its k-point to the true top, and the gap of 4.7 eV is DD-RSH-CAM's by our DFT code. DD-RSH-CAM's share of exact exchange falls from 100% at short range to 33% at long range, which is the inverse of the crystal's electronic permittivity, and is half way between at 0.4 Å.", "The defect is neutral at every Fermi level, with no level found in the gap. No positive state was found to be stable in the gap. No negative state was found to be stable in the gap.", "Counting from the valence-band top, the study from r²SCAN+rVV10's energies, in HSE06's gap of 3.2 eV, has no level in the gap.", "At a charge of 0, one H atom nearby moves 1.1 Å, into the empty site, and then has 1 O at 0.98 Å, while 2 other H atoms move 0.8 to 1.1 Å, and 4 atoms have between them formed 1 H–H bond of 0.75 Å and 1 H–O bond of 0.98 Å.", "At a charge of 0, DD-RSH-CAM leaves a force of 1.1 eV/Å, net of any in the perfect cell, on an atom, so that state might gain up to some tenths of an eV by relaxing.", "It didn't settle on every site, so a lower one may have been missed.", "The remaining notes are on the crystal's structure and ground state.", "Its volume ends 5% smaller than in the measured structure from which it began. The calculation leaves out thermal and zero-point expansion."], "on_the_method": {"known_error": "This sort of defect wasn't checked systematically, but donors' levels deeper than 0.1 eV were 0.4 eV from measured ones on average, and anion vacancies' 0.2 eV."}}, "run_times": {"this_property": ["Our DFT code, r²SCAN DFPT permittivity and Born charges with their ground state (76 atoms, 36 k-points, further k-points of its own for the field's response): 1.7 min on 16 vCPUs (Intel Xeon).", "Our DFT code, RPA@r²SCAN dielectric matrix at one q-point with its ground state (76 atoms, 1 k-point, 2,990 empty bands, 100 eV screening cutoff): 4.0 min on 16 vCPUs (Intel Xeon).", "Our DFT code, DD-RSH-CAM single point (76 atoms, 12 k-points): 5.7 min on 32 vCPUs (Intel Xeon).", "Our DFT code, DD-RSH-CAM's screened stand-in single point with band energies (76 atoms, 12 k-points, bands at 4 k-points): 11 min on 32 vCPUs (Intel Xeon).", "Our DFT code, r²SCAN single point, 2 runs (76 atoms): 18 s (18 k-points) and 54 s (60 k-points) on 16 vCPUs (Intel Xeon).", "Our DFT code, r²SCAN single point with band energies, 3 runs (76 atoms): from 26 s (36 k-points, bands at 4 k-points) to 76 s (18 k-points, bands at 70 k-points) on 16 vCPUs (Intel Xeon), summing to 2.5 min.", "Our DFT code, HSE06 single point with band energies (76 atoms, 12 k-points, bands at 4 k-points): 7.5 min on 32 vCPUs (Intel Xeon).", "Our DFT code, r²SCAN DFPT Γ-point phonons, permittivity and Born charges with their ground state (76 atoms, 36 k-points, further k-points of its own for the field's response): 13 min on 16 vCPUs (Intel Xeon).", "pydefect, finite-size charge corrections, 10 runs: 2 to 4 s each on 4 vCPUs, summing to 22 s.", "Its runs, timed or not, include those on the perfect crystal, and the semilocal search for the defect's structures."]}}